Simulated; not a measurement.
{"formula": "RhPtBi4", "space_group": "P2_1/c", "property": "optical response and colour of a metal", "method": {"name": "r²SCAN+rVV10", "program": "dft", "known_error": "In our tests on 21 metals, its reflectance near 633 nm missed the measured one by 4 percentage points in the median, but by 19 to 28 in copper, TiN and AuAl₂, and in an earlier test by 38 in VN."}, "notes": ["The spectrum is that of independent particles, without local fields or spin–orbit coupling. The free electrons' damping isn't calculated, but taken as 0.1 eV. The transitions between bands are smeared by 0.1 eV, and their lifetimes, which would smooth peaks and dips, are left out.", "A reflectance is a flat surface's at normal incidence, and the colour is that of its mirror reflection in daylight. They and ε are means over polarisations. The film is free-standing and has that mean ε, and the sunlight is AM1.5G. The sphere is far smaller than the wavelength, and a value for a range is a mean over photon energy.", "The lowest plasmon is taken as the first energy at which ε₁ rises through zero with an ε₂ under 2, or under 5 if that zero is sharp. The strongest peak of energy loss can lie far higher. Over 8 eV ε₁ often grazes zero, so the plasmon can be many eV wide, and another zero could have counted. Its energy hasn't been tested against measurement."], "structure": {"cell": {"a": 6.67, "b": 6.681, "c": 6.69, "beta": 90.17}, "sites": [["Rh", "2a", 0, 0, 0], ["Pt", "2d", 0.5, 0, 0.5], ["Bi", "4e", 0.1242, 0.1334, 0.6342], ["Bi", "4e", 0.3655, 0.6277, 0.6274]], "relaxed_in": "r²SCAN+rVV10", "starting_structure": "a calculated one from the Alexandria database"}, "values": {"unscreened_plasma_energy_of_free_electrons_eV": 3.32, "least_unscreened_plasma_energy_over_polarisations_eV": 3.19, "polarisation_of_plasmon_and_onset": "none, as they are those of the mean ε", "lowest_plasmon_eV": 14.83, "interband_onset_eV": null, "reflectance_percent": {"450 nm": 64, "550 nm": 65, "633 nm": 64, "650 nm": 63}, "permittivity_at_633_nm": {"ε1": -2.4, "ε2": 36}, "interband_ε2": {"0.5 eV": 57, "0.75 eV": 27, "1 eV": 38, "1.25 eV": 49, "1.5 eV": 39, "2 eV": 35, "3 eV": 16, "5 eV": 6.1}, "plasmonic_quality_−ε1/ε2_at_633_nm": 0.07, "colour_CIELAB": {"L*": 84, "a*": -1, "b*": 1, "C*": 1}, "sunlight_absorbed_by_an_opaque_piece_percent": 37, "daylight_through_a_10_nm_film_percent": 13, "width_of_hyperbolic_range_eV": 0.0, "absorption_of_a_small_sphere_in_water_um2_per_um3": {"400 to 700 nm": 11, "700 to 1350 nm": 3.2}, "mean_interband_ε2_from_800_to_2500_nm": 40}, "ground_state": {"method": "r²SCAN+rVV10", "program": "dft", "energy_above_hull_meV_per_atom": 51, "magnetic_order": "none"}, "notes_on_the_results": {"notes": ["The free electrons' plasma energy is 3.32 eV (3.5 along b, 3.3 at 6° from c and 3.2 nearly perpendicular to the bc plane). The mean ε₁ first rises through zero at 0.73 eV, but with an ε₂ of 30 that is too damped to count as a plasmon. The lowest zero that is sharp, or has little loss, is the plasmon at 14.83 eV.", "Up to 8 eV, the mean ε₂ of the transitions between bands has a local peak of 49 at 1.2 eV. It is already over 1 at 0.3 eV, the lowest energy that is looked at, so no onset is given. A clear window, in which it stays under 1 just above the plasmon, is looked for only where the plasmon lies under 5 eV.", "The absorption of a small sphere of it in water has no strong, clear peak between 0.5 and 5 eV, but rises to 87 μm² per μm³ by 5 eV. The sphere's plasmon needs ε₁ near −3.5 and a small ε₂.", "From 1.82 eV to 1.88 eV, ε₁ is negative for one polarisation and positive for another. But to count as hyperbolic it has to be larger in size than ε₂ in both, and no such range is 0.05 eV wide. Within that stretch it comes nearest at 1.86 eV, where ε is −1.0 + 36i along b and 0.88 + 38i at 14° from a."]}, "run_times": {"this_property": ["r²SCAN+rVV10 single point with independent-particle optics (12 atoms, 200 k-points, 100-point k-mesh for the optics, 199 bands, k·p interpolation between the k-points): 79 s on 16 vCPUs (Intel Xeon)."]}}